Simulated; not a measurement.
{"material": "amorphous Ta₀.₇Lu₀.₃O₂.₂ on 4H-SiC", "family": "amorphous insulators on GaN and silicon carbide", "design": {"channel": "4H-SiC", "host": "Ta", "guest": "Lu", "share": 0.3, "nitrogen": 0}, "what": "one periodic stack of amorphous Ta₀.₇Lu₀.₃O₂.₂ and 4H-SiC(0001), with two interfaces", "formula": "Lu9Ta21C120H24O78Si120", "method": "Quenched from the melt with the learned potential PET-MAD, and partly relaxed in r²SCAN with the channel's inner planes held. The barriers use this stack's line-up, HSE06 edges for the channel, and dielectric-dependent PBE0 edges for the vibrating glass. The channel is two mirrored halves, whose backs are capped with hydrogen and face each other across a gap.", "check_against_measurements": {"summary": "Barriers for holes were compared with 18 photoemission values from three groups, mostly of simple oxides on GaN. A change of insulator within one group's values was 0.63 eV off, against 1.03 eV for predicting no change, but among the metal oxides alone it was hardly better than predicting no change. Barriers for electrons failed the same check (1.6 eV off, no better than no change), and oxynitrides, the interface's own dipole and the other properties are unchecked.", "properties": {"barrier for holes": {"bar": "missed, with an error in a change of 0.63 eV, where 0.5 was allowed and predicting no change gives 1.03", "least_change_taken_as_resolved": "0.65 eV"}}, "failed": {"barrier for electrons": "an error in a change of 1.63 eV, against a bar of 0.50 and 1.60 for predicting no change"}}, "known_limit": "Against 12 measured cases on GaN and SiC, ten of this method's conduction edges were within about 0.8 eV, as often high as low. MgO's was about 3 eV too low, and that of an oxide of Al and Ti 1.5 eV too high. So a change in the barrier for electrons between insulators was no better than predicting none.", "caveats": ["By our own rule, a cell is partly crystallised if its cations' strongest Bragg peak is over half a perfect crystal's. Glassy ones have 0.15 to 0.4 of it, and some lie between.", "The hybrid's gaps of these glasses can miss those of real films by about 2 eV either way. Silica's is 9.9 eV against a measured 8.9 (Afanas'ev and Stesmans, 2000), and MgO's barriers on GaN are 2.3 eV for holes and 0.1 for electrons, against a measured 1.2 and 2.8 (Supardan and colleagues, 2019)."], "quench_ps": 14.1, "partly_crystallised": false, "strongest_bragg_peak_of_the_cations": 0.26, "barriers_ev": {"electrons": 0.364, "holes": 2.156}, "r2scan_gap_at_one_k_point_ev": 2.386, "largest_force_left_ev_angstrom": 0.655, "structure_from_learned_potential": {"lattice_angstrom": [[9.228, 5.328, 0.0], [-9.228, 5.328, 0.0], [0.0, 0.0, 47.54]], "sites_fractional": [["Si", 0.0023, 0.5032, 0.577], ["Si", 0.1655, 0.8326, 0.5769], ["Si", 0.0032, 0.0025, 0.5755], ["Si", 0.1662, 0.333, 0.5756], ["Si", 0.3362, 0.6719, 0.5757], ["Si", 0.3328, 0.1712, 0.5751], ["Si", 0.4988, 0.5008, 0.5781], ["Si", 0.6651, 0.8352, 0.5773], ["Si", 0.5007, 0.0001, 0.5766], ["Si", 0.6676, 0.3336, 0.5775], ["Si", 0.8343, 0.6664, 0.5775], ["Si", 0.8332, 0.1684, 0.5764], ["C", 0.1676, 0.6682, 0.5631], ["C", 0.3323, 0.0011, 0.5642], ["C", 0.1666, 0.1689, 0.5618], ["C", 0.3331, 0.5015, 0.5638], ["C", 0.5015, 0.8352, 0.5623], ["C", 0.5018, 0.3361, 0.5633], ["C", 0.6676, 0.6679, 0.5649], ["C", 0.8338, 0.0009, 0.5639], ["C", 0.667, 0.1675, 0.5635], ["C", 0.8347, 0.5009, 0.5638], ["C", 0.9994, 0.8332, 0.5636], ["C", 0.0004, 0.3356, 0.5638], ["Si", 0.1666, 0.6669, 0.5235], ["Si", 0.3331, 0.9999, 0.5239], ["Si", 0.1667, 0.1672, 0.5228], ["Si", 0.3335, 0.5002, 0.5237], ["Si", 0.5004, 0.8337, 0.5233], ["Si", 0.5006, 0.3342, 0.5238], ["Si", 0.6668, 0.6667, 0.5243], ["Si", 0.8329, 0.9999, 0.5238], ["Si", 0.6665, 0.1668, 0.5237], ["Si", 0.8334, 0.5002, 0.5239], ["Si", 0.9996, 0.8329, 0.5237], ["Si", 0.9999, 0.334, 0.5236], ["C", 0.1667, 0.5, 0.5104], ["C", 0.3333, 0.8333, 0.5104], ["C", 0.1667, 1.0, 0.5104], ["C", 0.3333, 0.3333, 0.5104], ["C", 0.5, 0.6667, 0.5104], ["C", 0.5, 0.1667, 0.5104], ["C", 0.6667, 0.5, 0.5104], ["C", 0.8333, 0.8333, 0.5104], ["C", 0.6667, 1.0, 0.5104], ["C", 0.8333, 0.3333, 0.5104], ["C", 0.0, 0.6667, 0.5104], ["C", 0.0, 0.1667, 0.5104], ["Si", 0.1667, 0.5, 0.4705], ["Si", 0.3333, 0.8333, 0.4705], ["Si", 0.1667, 1.0, 0.4705], ["Si", 0.3333, 0.3333, 0.4705], ["Si", 0.5, 0.6667, 0.4705], ["Si", 0.5, 0.1667, 0.4705], ["Si", 0.6667, 0.5, 0.4705], ["Si", 0.8333, 0.8333, 0.4705], ["Si", 0.6667, 1.0, 0.4705], ["Si", 0.8333, 0.3333, 0.4705], ["Si", 0.0, 0.6667, 0.4705], ["Si", 0.0, 0.1667, 0.4705], ["C", 0.1667, 0.6667, 0.4573], ["C", 0.3333, 0.0, 0.4573], ["C", 0.1667, 0.1667, 0.4573], ["C", 0.3333, 0.5, 0.4573], ["C", 0.5, 0.8333, 0.4573], ["C", 0.5, 0.3333, 0.4573], ["C", 0.6667, 0.6667, 0.4573], ["C", 0.8333, 0.0, 0.4573], ["C", 0.6667, 0.1667, 0.4573], ["C", 0.8333, 0.5, 0.4573], ["C", 0.0, 0.8333, 0.4573], ["C", 0.0, 0.3333, 0.4573], ["Si", 0.1667, 0.6667, 0.4175], ["Si", 0.3333, 0.0, 0.4175], ["Si", 0.1667, 0.1667, 0.4175], ["Si", 0.3333, 0.5, 0.4175], ["Si", 0.5, 0.8333, 0.4175], ["Si", 0.5, 0.3333, 0.4175], ["Si", 0.6667, 0.6667, 0.4175], ["Si", 0.8333, 0.0, 0.4175], ["Si", 0.6667, 0.1667, 0.4175], ["Si", 0.8333, 0.5, 0.4175], ["Si", 0.0, 0.8333, 0.4175], ["Si", 0.0, 0.3333, 0.4175], ["C", 1.0, 0.5, 0.4044], ["C", 0.1667, 0.8333, 0.4044], ["C", 0.0, 0.0, 0.4044], ["C", 0.1667, 0.3333, 0.4044], ["C", 0.3333, 0.6667, 0.4044], ["C", 0.3333, 0.1667, 0.4044], ["C", 0.5, 0.5, 0.4044], ["C", 0.6667, 0.8333, 0.4044], ["C", 0.5, 1.0, 0.4044], ["C", 0.6667, 0.3333, 0.4044], ["C", 0.8333, 0.6667, 0.4044], ["C", 0.8333, 0.1667, 0.4044], ["Si", 1.0, 0.5, 0.3646], ["Si", 0.1667, 0.8333, 0.3646], ["Si", 0.0, 0.0, 0.3646], ["Si", 0.1667, 0.3333, 0.3646], ["Si", 0.3333, 0.6667, 0.3646], ["Si", 0.3333, 0.1667, 0.3646], ["Si", 0.5, 0.5, 0.3646], ["Si", 0.6667, 0.8333, 0.3646], ["Si", 0.5, 1.0, 0.3646], ["Si", 0.6667, 0.3333, 0.3646], ["Si", 0.8333, 0.6667, 0.3646], ["Si", 0.8333, 0.1667, 0.3646], ["C", 0.1667, 0.6667, 0.3513], ["C", 0.3333, 0.0, 0.3513], ["C", 0.1667, 0.1667, 0.3513], ["C", 0.3333, 0.5, 0.3513], ["C", 0.5, 0.8333, 0.3513], ["C", 0.5, 0.3333, 0.3513], ["C", 0.6667, 0.6667, 0.3513], ["C", 0.8333, 0.0, 0.3513], ["C", 0.6667, 0.1667, 0.3513], ["C", 0.8333, 0.5, 0.3513], ["C", 0.0, 0.8333, 0.3513], ["C", 0.0, 0.3333, 0.3513], ["H", 0.1667, 0.6667, 0.3288], ["H", 0.3333, 0.0, 0.3288], ["H", 0.1667, 0.1667, 0.3288], ["H", 0.3333, 0.5, 0.3288], ["H", 0.5, 0.8333, 0.3288], ["H", 0.5, 0.3333, 0.3288], ["H", 0.6667, 0.6667, 0.3288], ["H", 0.8333, 0.0, 0.3288], ["H", 0.6667, 0.1667, 0.3288], ["H", 0.8333, 0.5, 0.3288], ["H", 0.0, 0.8333, 0.3288], ["H", 0.0, 0.3333, 0.3288], ["Si", 0.9999, 0.5042, 0.9999], ["Si", 0.1662, 0.837, 0.9995], ["Si", 0.0011, 0.0073, 0.0006], ["Si", 0.1689, 0.3362, 0.0], ["Si", 0.3363, 0.6724, 0.9999], ["Si", 0.3351, 0.1728, 0.9993], ["Si", 0.5004, 0.5001, 0.0009], ["Si", 0.6713, 0.8415, 0.0012], ["Si", 0.4968, 0.9987, 0.9992], ["Si", 0.67, 0.335, 0.0], ["Si", 0.8363, 0.6709, 0.9999], ["Si", 0.8351, 0.1702, 0.0006], ["C", 0.1677, 0.6702, 0.0127], ["C", 0.3326, 0.0035, 0.0124], ["C", 0.1691, 0.1711, 0.0137], ["C", 0.3342, 0.5034, 0.013], ["C", 0.5008, 0.8363, 0.0139], ["C", 0.5033, 0.3354, 0.0132], ["C", 0.668, 0.6691, 0.0128], ["C", 0.8365, 0.0064, 0.0144], ["C", 0.6656, 0.1659, 0.0127], ["C", 0.8342, 0.5032, 0.0136], ["C", 0.0013, 0.8386, 0.0129], ["C", 0.0024, 0.3379, 0.013], ["Si", 0.1668, 0.6672, 0.0527], ["Si", 0.333, 0.0006, 0.0525], ["Si", 0.1671, 0.1673, 0.053], ["Si", 0.3332, 0.5006, 0.0529], ["Si", 0.4999, 0.8339, 0.0531], ["Si", 0.5007, 0.3335, 0.0529], ["Si", 0.6669, 0.6667, 0.0528], ["Si", 0.8339, 0.0013, 0.0534], ["Si", 0.6661, 0.166, 0.0527], ["Si", 0.8333, 0.5005, 0.053], ["Si", 0.0004, 0.8344, 0.0528], ["Si", 0.0006, 0.3342, 0.0528], ["C", 0.1667, 0.5, 0.0661], ["C", 0.3333, 0.8333, 0.0661], ["C", 0.1667, 1.0, 0.0661], ["C", 0.3333, 0.3333, 0.0661], ["C", 0.5, 0.6667, 0.0661], ["C", 0.5, 0.1667, 0.0661], ["C", 0.6667, 0.5, 0.0661], ["C", 0.8333, 0.8333, 0.0661], ["C", 0.6667, 1.0, 0.0661], ["C", 0.8333, 0.3333, 0.0661], ["C", 0.0, 0.6667, 0.0661], ["C", 0.0, 0.1667, 0.0661], ["Si", 0.1667, 0.5, 0.1059], ["Si", 0.3333, 0.8333, 0.1059], ["Si", 0.1667, 1.0, 0.1059], ["Si", 0.3333, 0.3333, 0.1059], ["Si", 0.5, 0.6667, 0.1059], ["Si", 0.5, 0.1667, 0.1059], ["Si", 0.6667, 0.5, 0.1059], ["Si", 0.8333, 0.8333, 0.1059], ["Si", 0.6667, 1.0, 0.1059], ["Si", 0.8333, 0.3333, 0.1059], ["Si", 0.0, 0.6667, 0.1059], ["Si", 0.0, 0.1667, 0.1059], ["C", 0.1667, 0.6667, 0.1192], ["C", 0.3333, 0.0, 0.1192], ["C", 0.1667, 0.1667, 0.1192], ["C", 0.3333, 0.5, 0.1192], ["C", 0.5, 0.8333, 0.1192], ["C", 0.5, 0.3333, 0.1192], ["C", 0.6667, 0.6667, 0.1192], ["C", 0.8333, 0.0, 0.1192], ["C", 0.6667, 0.1667, 0.1192], ["C", 0.8333, 0.5, 0.1192], ["C", 0.0, 0.8333, 0.1192], ["C", 0.0, 0.3333, 0.1192], ["Si", 0.1667, 0.6667, 0.1589], ["Si", 0.3333, 0.0, 0.1589], ["Si", 0.1667, 0.1667, 0.1589], ["Si", 0.3333, 0.5, 0.1589], ["Si", 0.5, 0.8333, 0.1589], ["Si", 0.5, 0.3333, 0.1589], ["Si", 0.6667, 0.6667, 0.1589], ["Si", 0.8333, 0.0, 0.1589], ["Si", 0.6667, 0.1667, 0.1589], ["Si", 0.8333, 0.5, 0.1589], ["Si", 0.0, 0.8333, 0.1589], ["Si", 0.0, 0.3333, 0.1589], ["C", 1.0, 0.5, 0.172], ["C", 0.1667, 0.8333, 0.172], ["C", 0.0, 0.0, 0.172], ["C", 0.1667, 0.3333, 0.172], ["C", 0.3333, 0.6667, 0.172], ["C", 0.3333, 0.1667, 0.172], ["C", 0.5, 0.5, 0.172], ["C", 0.6667, 0.8333, 0.172], ["C", 0.5, 1.0, 0.172], ["C", 0.6667, 0.3333, 0.172], ["C", 0.8333, 0.6667, 0.172], ["C", 0.8333, 0.1667, 0.172], ["Si", 1.0, 0.5, 0.2119], ["Si", 0.1667, 0.8333, 0.2119], ["Si", 0.0, 0.0, 0.2119], ["Si", 0.1667, 0.3333, 0.2119], ["Si", 0.3333, 0.6667, 0.2119], ["Si", 0.3333, 0.1667, 0.2119], ["Si", 0.5, 0.5, 0.2119], ["Si", 0.6667, 0.8333, 0.2119], ["Si", 0.5, 1.0, 0.2119], ["Si", 0.6667, 0.3333, 0.2119], ["Si", 0.8333, 0.6667, 0.2119], ["Si", 0.8333, 0.1667, 0.2119], ["C", 0.1667, 0.6667, 0.2251], ["C", 0.3333, 0.0, 0.2251], ["C", 0.1667, 0.1667, 0.2251], ["C", 0.3333, 0.5, 0.2251], ["C", 0.5, 0.8333, 0.2251], ["C", 0.5, 0.3333, 0.2251], ["C", 0.6667, 0.6667, 0.2251], ["C", 0.8333, 0.0, 0.2251], ["C", 0.6667, 0.1667, 0.2251], ["C", 0.8333, 0.5, 0.2251], ["C", 0.0, 0.8333, 0.2251], ["C", 0.0, 0.3333, 0.2251], ["H", 0.1667, 0.6667, 0.2476], ["H", 0.3333, 0.0, 0.2476], ["H", 0.1667, 0.1667, 0.2476], ["H", 0.3333, 0.5, 0.2476], ["H", 0.5, 0.8333, 0.2476], ["H", 0.5, 0.3333, 0.2476], ["H", 0.6667, 0.6667, 0.2476], ["H", 0.8333, 0.0, 0.2476], ["H", 0.6667, 0.1667, 0.2476], ["H", 0.8333, 0.5, 0.2476], ["H", 0.0, 0.8333, 0.2476], ["H", 0.0, 0.3333, 0.2476], ["O", 0.5323, 0.396, 0.679], ["O", 0.9857, 0.5046, 0.9654], ["Ta", 0.341, 0.3393, 0.9373], ["Ta", 0.9977, 0.1642, 0.9391], ["Lu", 0.7031, 0.5616, 0.7009], ["Lu", 0.5039, 0.6753, 0.8787], ["O", 0.6885, 0.2113, 0.9127], ["Lu", 0.3261, 0.266, 0.6984], ["O", 0.0818, 0.8234, 0.6636], ["O", 0.7034, 0.8505, 0.8635], ["O", 0.8111, 0.1187, 0.7694], ["Ta", 0.0001, 0.6644, 0.6356], ["O", 0.966, 0.8138, 0.9106], ["O", 0.3831, 0.5046, 0.9163], ["O", 0.703, 0.2617, 0.8096], ["O", 0.8387, 0.1754, 0.6108], ["O", 0.4747, 0.3664, 0.8074], ["O", 0.0593, 0.509, 0.7218], ["O", 0.6764, 0.7412, 0.7003], ["O", 0.9985, 0.0303, 0.9666], ["Ta", 0.4232, 0.7903, 0.8059], ["O", 0.3396, 0.1974, 0.9655], ["O", 0.1986, 0.3027, 0.8389], ["O", 0.9265, 0.6935, 0.7202], ["O", 0.4921, 0.5002, 0.8565], ["O", 0.6383, 0.761, 0.76], ["O", 0.3715, 0.5902, 0.7232], ["O", 0.3639, 0.992, 0.9131], ["O", 0.6805, 0.7089, 0.9075], ["O", 0.3229, 0.1867, 0.6094], ["Lu", 0.5125, 0.3427, 0.6359], ["O", 0.3455, 0.6844, 0.6102], ["O", 0.5314, 0.9185, 0.7272], ["Lu", 0.5475, 0.6878, 0.9424], ["O", 0.855, 0.6801, 0.9656], ["O", 0.8523, 0.6628, 0.6126], ["Lu", 0.3805, 0.9776, 0.7442], ["O", 0.377, 0.6432, 0.834], ["O", 0.4901, 0.4951, 0.6122], ["O", 0.2091, 0.814, 0.7106], ["O", 0.9805, 0.3192, 0.9226], ["O", 0.9184, 0.9446, 0.8048], ["O", 0.006, 0.9884, 0.8642], ["Ta", 0.1594, 0.1678, 0.6356], ["O", 0.651, 0.8395, 0.6116], ["Ta", 0.3433, 0.8334, 0.9372], ["O", 0.8885, 0.3002, 0.6684], ["O", 0.9329, 0.1814, 0.8246], ["O", 0.4721, 0.978, 0.9652], ["O", 0.1656, 0.2008, 0.9191], ["O", 0.1463, 0.8118, 0.6113], ["O", 0.3581, 0.4873, 0.7847], ["O", 0.4724, 0.3107, 0.9141], ["O", 0.8722, 0.567, 0.6708], ["O", 0.3888, 0.9295, 0.8177], ["Ta", 0.0464, 0.6283, 0.6968], ["O", 0.1717, 0.3289, 0.9651], ["O", 0.3974, 0.0976, 0.7069], ["Ta", 0.8674, 0.2623, 0.7982], ["O", 0.6241, 0.8944, 0.8038], ["O", 0.1649, 0.9215, 0.7587], ["Ta", 0.9902, 0.6974, 0.936], ["O", 0.249, 0.3359, 0.6613], ["Ta", 0.8339, 0.3485, 0.9388], ["Ta", 0.036, 0.895, 0.7315], ["O", 0.2737, 0.3007, 0.7417], ["Lu", 0.4651, 0.1609, 0.817], ["Ta", 0.5486, 0.7549, 0.7248], ["O", 0.3288, 0.7397, 0.7713], ["O", 0.5005, 0.9864, 0.6103], ["Ta", 0.3725, 0.4503, 0.826], ["O", 0.1313, 0.0301, 0.7039], ["O", 0.486, 0.4911, 0.9662], ["Ta", 0.5064, 0.1698, 0.8997], ["O", 0.8565, 0.0238, 0.9141], ["O", 0.4972, 0.1732, 0.8619], ["O", 0.0274, 0.0204, 0.6095], ["O", 0.1612, 0.7039, 0.9208], ["O", 0.9886, 0.0986, 0.6582], ["O", 0.1612, 0.8262, 0.9647], ["O", 0.6884, 0.3313, 0.966], ["Ta", 0.7857, 0.9341, 0.7782], ["O", 0.6626, 0.9867, 0.6616], ["Ta", 0.0637, 0.0919, 0.8309], ["Ta", 0.2745, 0.9602, 0.6786], ["O", 0.4411, 0.6842, 0.6599], ["Ta", 0.4344, 0.3561, 0.7649], ["Ta", 0.511, 0.8475, 0.6375], ["O", 0.4424, 0.181, 0.7684], ["Ta", 0.8393, 0.8778, 0.8904], ["O", 0.1286, 0.6073, 0.6624], ["O", 0.5815, 0.4633, 0.7404], ["O", 0.9079, 0.9465, 0.747], ["O", 0.8617, 0.5145, 0.9193], ["O", 0.2216, 0.0867, 0.8188], ["O", 0.348, 0.6872, 0.9653], ["Lu", 0.2066, 0.511, 0.755], ["O", 0.6658, 0.3332, 0.6114], ["O", 0.0135, 0.5184, 0.612], ["O", 0.3842, 0.9062, 0.659], ["O", 0.8513, 0.1884, 0.9658], ["Lu", 0.2484, 0.5193, 0.6424], ["O", 0.4621, 0.7948, 0.9142], ["O", 0.0248, 0.4285, 0.7848], ["Ta", 0.8406, 0.1412, 0.6497], ["O", 0.1615, 0.3231, 0.6109], ["O", 0.2913, 0.1272, 0.6583], ["O", 0.6819, 0.8552, 0.9679]]}, "structure_after_r2scan": {"lattice_angstrom": [[9.228, 5.328, 0.0], [-9.228, 5.328, 0.0], [0.0, 0.0, 47.54]], "sites_fractional": [["Si", 0.0011, 0.5028, 0.576], ["Si", 0.1647, 0.8311, 0.576], ["Si", 0.003, 0.0022, 0.5759], ["Si", 0.1659, 0.3336, 0.5761], ["Si", 0.3363, 0.6735, 0.5758], ["Si", 0.3331, 0.1705, 0.5757], ["Si", 0.4979, 0.5032, 0.5779], ["Si", 0.6651, 0.8365, 0.5773], ["Si", 0.5011, 0.0022, 0.5757], ["Si", 0.6674, 0.3352, 0.5771], ["Si", 0.8341, 0.6676, 0.5765], ["Si", 0.8338, 0.1706, 0.5766], ["C", 0.1683, 0.6677, 0.5626], ["C", 0.3325, 0.0018, 0.564], ["C", 0.167, 0.1691, 0.5625], ["C", 0.3322, 0.5026, 0.5639], ["C", 0.5014, 0.8364, 0.5623], ["C", 0.5005, 0.3369, 0.5637], ["C", 0.6667, 0.6692, 0.5648], ["C", 0.8342, 0.0024, 0.5645], ["C", 0.6678, 0.1691, 0.5634], ["C", 0.8336, 0.5014, 0.5632], ["C", 0.9993, 0.8348, 0.5631], ["C", 0.0003, 0.335, 0.5636], ["Si", 0.167, 0.6666, 0.5233], ["Si", 0.333, 0.0002, 0.5237], ["Si", 0.1668, 0.1672, 0.5231], ["Si", 0.3331, 0.5003, 0.5238], ["Si", 0.5003, 0.8337, 0.5232], ["Si", 0.5003, 0.3343, 0.5238], ["Si", 0.6665, 0.6669, 0.5242], ["Si", 0.8331, 0.0002, 0.5239], ["Si", 0.6671, 0.1672, 0.5236], ["Si", 0.8331, 0.5001, 0.5236], ["Si", 0.9996, 0.8333, 0.5235], ["Si", 1.0, 0.3336, 0.5236], ["C", 0.1667, 0.5, 0.5104], ["C", 0.3333, 0.8333, 0.5104], ["C", 0.1667, 1.0, 0.5104], ["C", 0.3333, 0.3333, 0.5104], ["C", 0.5, 0.6667, 0.5104], ["C", 0.5, 0.1667, 0.5104], ["C", 0.6667, 0.5, 0.5104], ["C", 0.8333, 0.8333, 0.5104], ["C", 0.6667, 1.0, 0.5104], ["C", 0.8333, 0.3333, 0.5104], ["C", 0.0, 0.6667, 0.5104], ["C", 0.0, 0.1667, 0.5104], ["Si", 0.1667, 0.5, 0.4705], ["Si", 0.3333, 0.8333, 0.4705], ["Si", 0.1667, 1.0, 0.4705], ["Si", 0.3333, 0.3333, 0.4705], ["Si", 0.5, 0.6667, 0.4705], ["Si", 0.5, 0.1667, 0.4705], ["Si", 0.6667, 0.5, 0.4705], ["Si", 0.8333, 0.8333, 0.4705], ["Si", 0.6667, 1.0, 0.4705], ["Si", 0.8333, 0.3333, 0.4705], ["Si", 0.0, 0.6667, 0.4705], ["Si", 0.0, 0.1667, 0.4705], ["C", 0.1667, 0.6667, 0.4573], ["C", 0.3333, 0.0, 0.4573], ["C", 0.1667, 0.1667, 0.4573], ["C", 0.3333, 0.5, 0.4573], ["C", 0.5, 0.8333, 0.4573], ["C", 0.5, 0.3333, 0.4573], ["C", 0.6667, 0.6667, 0.4573], ["C", 0.8333, 0.0, 0.4573], ["C", 0.6667, 0.1667, 0.4573], ["C", 0.8333, 0.5, 0.4573], ["C", 0.0, 0.8333, 0.4573], ["C", 0.0, 0.3333, 0.4573], ["Si", 0.1667, 0.6667, 0.4175], ["Si", 0.3333, 0.0, 0.4175], ["Si", 0.1667, 0.1667, 0.4175], ["Si", 0.3333, 0.5, 0.4175], ["Si", 0.5, 0.8333, 0.4175], ["Si", 0.5, 0.3333, 0.4175], ["Si", 0.6667, 0.6667, 0.4175], ["Si", 0.8333, 0.0, 0.4175], ["Si", 0.6667, 0.1667, 0.4175], ["Si", 0.8333, 0.5, 0.4175], ["Si", 0.0, 0.8333, 0.4175], ["Si", 0.0, 0.3333, 0.4175], ["C", 1.0, 0.5, 0.4044], ["C", 0.1667, 0.8333, 0.4044], ["C", 0.0, 0.0, 0.4044], ["C", 0.1667, 0.3333, 0.4044], ["C", 0.3333, 0.6667, 0.4044], ["C", 0.3333, 0.1667, 0.4044], ["C", 0.5, 0.5, 0.4044], ["C", 0.6667, 0.8333, 0.4044], ["C", 0.5, 1.0, 0.4044], ["C", 0.6667, 0.3333, 0.4044], ["C", 0.8333, 0.6667, 0.4044], ["C", 0.8333, 0.1667, 0.4044], ["Si", 1.0, 0.5, 0.3646], ["Si", 0.1667, 0.8333, 0.3646], ["Si", 0.0, 0.0, 0.3646], ["Si", 0.1667, 0.3333, 0.3646], ["Si", 0.3333, 0.6667, 0.3646], ["Si", 0.3333, 0.1667, 0.3646], ["Si", 0.5, 0.5, 0.3646], ["Si", 0.6667, 0.8333, 0.3646], ["Si", 0.5, 1.0, 0.3646], ["Si", 0.6667, 0.3333, 0.3646], ["Si", 0.8333, 0.6667, 0.3646], ["Si", 0.8333, 0.1667, 0.3646], ["C", 0.1667, 0.6667, 0.3513], ["C", 0.3333, 0.0, 0.3513], ["C", 0.1667, 0.1667, 0.3513], ["C", 0.3333, 0.5, 0.3513], ["C", 0.5, 0.8333, 0.3513], ["C", 0.5, 0.3333, 0.3513], ["C", 0.6667, 0.6667, 0.3513], ["C", 0.8333, 0.0, 0.3513], ["C", 0.6667, 0.1667, 0.3513], ["C", 0.8333, 0.5, 0.3513], ["C", 0.0, 0.8333, 0.3513], ["C", 0.0, 0.3333, 0.3513], ["H", 0.1667, 0.6667, 0.3288], ["H", 0.3333, 0.0, 0.3288], ["H", 0.1667, 0.1667, 0.3288], ["H", 0.3333, 0.5, 0.3288], ["H", 0.5, 0.8333, 0.3288], ["H", 0.5, 0.3333, 0.3288], ["H", 0.6667, 0.6667, 0.3288], ["H", 0.8333, 0.0, 0.3288], ["H", 0.6667, 0.1667, 0.3288], ["H", 0.8333, 0.5, 0.3288], ["H", 0.0, 0.8333, 0.3288], ["H", 0.0, 0.3333, 0.3288], ["Si", 0.9981, 0.5005, 0.9997], ["Si", 0.1648, 0.8334, 0.9994], ["Si", 0.9991, 0.0034, 0.0005], ["Si", 0.1667, 0.3321, 0.9996], ["Si", 0.335, 0.6684, 0.0001], ["Si", 0.3336, 0.1688, 0.9994], ["Si", 0.4985, 0.496, 0.0008], ["Si", 0.6695, 0.8382, 0.0009], ["Si", 0.4948, 0.9949, 0.9991], ["Si", 0.6683, 0.3317, 0.0001], ["Si", 0.8346, 0.6675, 1.0], ["Si", 0.8331, 0.1665, 0.0006], ["C", 0.1664, 0.6669, 0.0125], ["C", 0.3312, 0.0004, 0.0123], ["C", 0.1675, 0.1676, 0.0134], ["C", 0.3324, 0.4996, 0.0127], ["C", 0.4997, 0.8333, 0.0137], ["C", 0.5018, 0.3322, 0.0131], ["C", 0.6662, 0.6658, 0.0126], ["C", 0.8346, 0.0028, 0.0142], ["C", 0.664, 0.1627, 0.0125], ["C", 0.8329, 0.5002, 0.0135], ["C", 0.0, 0.8355, 0.0127], ["C", 0.0009, 0.3347, 0.0127], ["Si", 0.1666, 0.6666, 0.0526], ["Si", 0.3327, 0.0001, 0.0524], ["Si", 0.1668, 0.1667, 0.0529], ["Si", 0.3328, 0.4999, 0.0528], ["Si", 0.4998, 0.8335, 0.053], ["Si", 0.5005, 0.333, 0.0529], ["Si", 0.6665, 0.6661, 0.0527], ["Si", 0.8335, 0.0008, 0.0533], ["Si", 0.6657, 0.1652, 0.0526], ["Si", 0.8331, 0.5, 0.0529], ["Si", 0.0003, 0.834, 0.0527], ["Si", 0.0004, 0.3337, 0.0527], ["C", 0.1667, 0.5, 0.0661], ["C", 0.3333, 0.8333, 0.0661], ["C", 0.1667, 1.0, 0.0661], ["C", 0.3333, 0.3333, 0.0661], ["C", 0.5, 0.6667, 0.0661], ["C", 0.5, 0.1667, 0.0661], ["C", 0.6667, 0.5, 0.0661], ["C", 0.8333, 0.8333, 0.0661], ["C", 0.6667, 1.0, 0.0661], ["C", 0.8333, 0.3333, 0.0661], ["C", 0.0, 0.6667, 0.0661], ["C", 0.0, 0.1667, 0.0661], ["Si", 0.1667, 0.5, 0.1059], ["Si", 0.3333, 0.8333, 0.1059], ["Si", 0.1667, 1.0, 0.1059], ["Si", 0.3333, 0.3333, 0.1059], ["Si", 0.5, 0.6667, 0.1059], ["Si", 0.5, 0.1667, 0.1059], ["Si", 0.6667, 0.5, 0.1059], ["Si", 0.8333, 0.8333, 0.1059], ["Si", 0.6667, 1.0, 0.1059], ["Si", 0.8333, 0.3333, 0.1059], ["Si", 0.0, 0.6667, 0.1059], ["Si", 0.0, 0.1667, 0.1059], ["C", 0.1667, 0.6667, 0.1192], ["C", 0.3333, 0.0, 0.1192], ["C", 0.1667, 0.1667, 0.1192], ["C", 0.3333, 0.5, 0.1192], ["C", 0.5, 0.8333, 0.1192], ["C", 0.5, 0.3333, 0.1192], ["C", 0.6667, 0.6667, 0.1192], ["C", 0.8333, 0.0, 0.1192], ["C", 0.6667, 0.1667, 0.1192], ["C", 0.8333, 0.5, 0.1192], ["C", 0.0, 0.8333, 0.1192], ["C", 0.0, 0.3333, 0.1192], ["Si", 0.1667, 0.6667, 0.1589], ["Si", 0.3333, 0.0, 0.1589], ["Si", 0.1667, 0.1667, 0.1589], ["Si", 0.3333, 0.5, 0.1589], ["Si", 0.5, 0.8333, 0.1589], ["Si", 0.5, 0.3333, 0.1589], ["Si", 0.6667, 0.6667, 0.1589], ["Si", 0.8333, 0.0, 0.1589], ["Si", 0.6667, 0.1667, 0.1589], ["Si", 0.8333, 0.5, 0.1589], ["Si", 0.0, 0.8333, 0.1589], ["Si", 0.0, 0.3333, 0.1589], ["C", 1.0, 0.5, 0.172], ["C", 0.1667, 0.8333, 0.172], ["C", 0.0, 0.0, 0.172], ["C", 0.1667, 0.3333, 0.172], ["C", 0.3333, 0.6667, 0.172], ["C", 0.3333, 0.1667, 0.172], ["C", 0.5, 0.5, 0.172], ["C", 0.6667, 0.8333, 0.172], ["C", 0.5, 1.0, 0.172], ["C", 0.6667, 0.3333, 0.172], ["C", 0.8333, 0.6667, 0.172], ["C", 0.8333, 0.1667, 0.172], ["Si", 1.0, 0.5, 0.2119], ["Si", 0.1667, 0.8333, 0.2119], ["Si", 0.0, 0.0, 0.2119], ["Si", 0.1667, 0.3333, 0.2119], ["Si", 0.3333, 0.6667, 0.2119], ["Si", 0.3333, 0.1667, 0.2119], ["Si", 0.5, 0.5, 0.2119], ["Si", 0.6667, 0.8333, 0.2119], ["Si", 0.5, 1.0, 0.2119], ["Si", 0.6667, 0.3333, 0.2119], ["Si", 0.8333, 0.6667, 0.2119], ["Si", 0.8333, 0.1667, 0.2119], ["C", 0.1667, 0.6667, 0.2251], ["C", 0.3333, 0.0, 0.2251], ["C", 0.1667, 0.1667, 0.2251], ["C", 0.3333, 0.5, 0.2251], ["C", 0.5, 0.8333, 0.2251], ["C", 0.5, 0.3333, 0.2251], ["C", 0.6667, 0.6667, 0.2251], ["C", 0.8333, 0.0, 0.2251], ["C", 0.6667, 0.1667, 0.2251], ["C", 0.8333, 0.5, 0.2251], ["C", 0.0, 0.8333, 0.2251], ["C", 0.0, 0.3333, 0.2251], ["H", 0.1667, 0.6667, 0.2476], ["H", 0.3333, 0.0, 0.2476], ["H", 0.1667, 0.1667, 0.2476], ["H", 0.3333, 0.5, 0.2476], ["H", 0.5, 0.8333, 0.2476], ["H", 0.5, 0.3333, 0.2476], ["H", 0.6667, 0.6667, 0.2476], ["H", 0.8333, 0.0, 0.2476], ["H", 0.6667, 0.1667, 0.2476], ["H", 0.8333, 0.5, 0.2476], ["H", 0.0, 0.8333, 0.2476], ["H", 0.0, 0.3333, 0.2476], ["O", 0.5412, 0.3598, 0.6799], ["O", 0.9832, 0.4988, 0.9651], ["Ta", 0.3363, 0.328, 0.9374], ["Ta", 0.9916, 0.1539, 0.9386], ["Lu", 0.7032, 0.5357, 0.7014], ["Lu", 0.4887, 0.6512, 0.8791], ["O", 0.6819, 0.205, 0.9129], ["Lu", 0.3388, 0.2507, 0.6991], ["O", 0.0718, 0.8194, 0.6586], ["O", 0.684, 0.8335, 0.8638], ["O", 0.7897, 0.0516, 0.7663], ["Ta", 0.9921, 0.6589, 0.6339], ["O", 0.9579, 0.8025, 0.9108], ["O", 0.3789, 0.4941, 0.9162], ["O", 0.7019, 0.2175, 0.8049], ["O", 0.8399, 0.1825, 0.6117], ["O", 0.4722, 0.3252, 0.8081], ["O", 0.0776, 0.4402, 0.7154], ["O", 0.6778, 0.7103, 0.6927], ["O", 0.9944, 0.0224, 0.9663], ["Ta", 0.4221, 0.7217, 0.7979], ["O", 0.3375, 0.1894, 0.9653], ["O", 0.1945, 0.2553, 0.8341], ["O", 0.9095, 0.5893, 0.7208], ["O", 0.4797, 0.4737, 0.8572], ["O", 0.6144, 0.7653, 0.744], ["O", 0.3753, 0.5238, 0.7139], ["O", 0.363, 0.9821, 0.913], ["O", 0.6715, 0.6915, 0.9067], ["O", 0.3262, 0.1831, 0.6107], ["Lu", 0.5143, 0.3497, 0.6358], ["O", 0.3529, 0.6906, 0.6108], ["O", 0.4698, 0.8596, 0.7144], ["Lu", 0.5447, 0.6799, 0.9425], ["O", 0.8517, 0.6743, 0.9656], ["O", 0.8471, 0.6646, 0.6114], ["Lu", 0.3856, 0.937, 0.7464], ["O", 0.3532, 0.6003, 0.8305], ["O", 0.4851, 0.5004, 0.6123], ["O", 0.1628, 0.7444, 0.7045], ["O", 0.9739, 0.3087, 0.922], ["O", 0.9225, 0.9153, 0.7983], ["O", 0.9828, 0.9398, 0.86], ["Ta", 0.162, 0.1598, 0.6362], ["O", 0.6486, 0.843, 0.6117], ["Ta", 0.3391, 0.8237, 0.9376], ["O", 0.8805, 0.3216, 0.6743], ["O", 0.9291, 0.1403, 0.8218], ["O", 0.4692, 0.9712, 0.965], ["O", 0.1606, 0.1914, 0.9189], ["O", 0.1455, 0.8054, 0.6095], ["O", 0.3769, 0.4674, 0.7841], ["O", 0.4572, 0.2923, 0.9121], ["O", 0.8608, 0.5503, 0.666], ["O", 0.4322, 0.8988, 0.8012], ["Ta", 0.0093, 0.5263, 0.692], ["O", 0.1681, 0.3215, 0.9645], ["O", 0.373, 0.0602, 0.7089], ["Ta", 0.8613, 0.2072, 0.7937], ["O", 0.6179, 0.7714, 0.7985], ["O", 0.1674, 0.8504, 0.7584], ["Ta", 0.9859, 0.6889, 0.9362], ["O", 0.2885, 0.3387, 0.6586], ["Ta", 0.8296, 0.3407, 0.939], ["Ta", 0.033, 0.8012, 0.731], ["O", 0.2752, 0.2686, 0.7434], ["Lu", 0.4628, 0.1126, 0.8156], ["Ta", 0.5157, 0.7145, 0.707], ["O", 0.3178, 0.6731, 0.7645], ["O", 0.5051, 0.9942, 0.6098], ["Ta", 0.369, 0.4136, 0.8258], ["O", 0.1015, 0.9548, 0.7069], ["O", 0.4832, 0.4835, 0.9659], ["Ta", 0.5014, 0.1565, 0.8983], ["O", 0.8569, 0.0125, 0.9125], ["O", 0.4945, 0.1417, 0.86], ["O", 0.0267, 0.019, 0.6104], ["O", 0.1573, 0.6959, 0.9206], ["O", 0.9946, 0.1356, 0.6583], ["O", 0.1594, 0.8204, 0.9644], ["O", 0.685, 0.3267, 0.9659], ["Ta", 0.7675, 0.8668, 0.7703], ["O", 0.6716, 0.0049, 0.66], ["Ta", 0.0546, 0.0394, 0.8265], ["Ta", 0.248, 0.9208, 0.6807], ["O", 0.4548, 0.7009, 0.6632], ["Ta", 0.4402, 0.3221, 0.766], ["Ta", 0.5121, 0.8612, 0.6365], ["O", 0.442, 0.1451, 0.7678], ["Ta", 0.8278, 0.8602, 0.8892], ["O", 0.1254, 0.5814, 0.6591], ["O", 0.5824, 0.4278, 0.7406], ["O", 0.885, 0.8308, 0.7452], ["O", 0.8578, 0.5063, 0.9191], ["O", 0.2187, 0.0325, 0.8181], ["O", 0.3461, 0.6792, 0.9652], ["Lu", 0.2132, 0.4488, 0.7499], ["O", 0.6629, 0.3332, 0.611], ["O", 0.0055, 0.5112, 0.6105], ["O", 0.3734, 0.8992, 0.6569], ["O", 0.8474, 0.1816, 0.9656], ["Lu", 0.2771, 0.5193, 0.6414], ["O", 0.4559, 0.7823, 0.9142], ["O", 0.0203, 0.3597, 0.7767], ["Ta", 0.8437, 0.1696, 0.6508], ["O", 0.1646, 0.3234, 0.6114], ["O", 0.2547, 0.0956, 0.6624], ["O", 0.6786, 0.8492, 0.9674]]}, "definitions": "The barrier for holes is the channel's valence edge less the insulator's, and that for electrons is the insulator's conduction edge less the channel's. By our own rule, the glass's valence edge passes over one filled level for every 20 anions, which in oxides usually puts it 0.2 to 0.7 eV under the highest, and with nitrogen can put it further. Its conduction edge passes over up to as many empty levels that are spread over fewer than ten atoms.", "run_times": ["r²SCAN and HSE06 on the channel's crystal (8 atoms): 8 s on 16 vCPUs (Intel Xeon).", "melt, quench and vibrations of the glass with PET-MAD, 6 runs (96 atoms): 981 to 3,598 s each on 4 vCPUs (AMD EPYC, Intel Xeon).", "r²SCAN relaxation of the glass in the DFT code, 6 runs (96 atoms): 207 to 634 s each on 16 vCPUs (AMD EPYC, Intel Xeon).", "levels of the glass in the DFT code, once with HSE06 and twice with dielectric-dependent PBE0, 6 runs (96 atoms): 291 to 834 s each on 16 vCPUs (AMD EPYC, Intel Xeon).", "melt and quench of the insulator on the channel with PET-MAD, 10 runs (276 atoms): 590 to 1,591 s each on 16 vCPUs (AMD EPYC, Intel Xeon).", "r²SCAN relaxation of the stack in the DFT code, 10 runs (372 atoms): 273 to 892 s each on 16 vCPUs (Intel Xeon)."]}